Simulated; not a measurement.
{"property": "how strain changes a point defect's energies", "host": "fcc Ag", "formula": "Ag", "defect": "In on a site of Ag", "symbol": "In_Ag", "method": "Plane-wave PAW DFT, in a supercell of 108 sites with 6×6×6 k-points, Methfessel–Paxton smearing of 0.2 eV and the defect's own symmetry, at 0 K and without vibrations, dispersion or spin–orbit coupling. It started on that site and was rattled and relaxed, and no other site was searched. PBEsol relaxed the atoms to 0.005 eV/Å without strain, and to 0.01 at each strain of the series. r²SCAN and RPBE each moved the atoms again, without strain. Each method has its own lattice and elastic constants, and its cutoff's middle is 390 eV in PBEsol, 450 eV in r²SCAN and 390 eV in RPBE. Each relaxed cell was searched for lower electronic states of that symmetry. A strained one starts from the unstrained structure and magnetic order, so another form may come lower under strain. Dipoles come from the stress less the perfect supercell's, averaged over the defect's own symmetry.", "known_error": "On about 4×4×4 k-points the main method (PBEsol, or RPBE in Fe, Co and Ni) missed 63 measured volumes of solutes and vacancies in elemental metals by just over 25% of their mean size on average, with every clear sign right, which narrowly fails a mark that was set beforehand. It was worst in iron and for both vacancies that were checked, whose contractions came out about twice the measured ones. No compound was checked. The series' departures from straight lines depend on the k-mesh, and are unsure.", "definitions": "Strain and stress are positive in tension. The conventional cell's a lies along x and its b in the plane of x and y, and tensors are listed as xx, yy, zz, yz, xz and xy. The elastic dipole is minus the formation energy's slope in the strain, with the atoms' chemical potentials fixed. The relaxation volume is that energy's slope in the pressure, where 1 Å³ is 6.24 meV/GPa. It's the crystal's change of volume at a fixed number of sites. An atom's listed neighbours are only its nearest, and may leave out bonds that are over about a tenth longer. Under biaxial strain the crystal is a film on the named plane with a free face, and under uniaxial stress a bar along the named direction with free sides, both by linear elasticity.", "notes": ["In this host even 6×6×6 k-points leave a solute's relaxation volume somewhat uncertain. "], "host_crystal": {"space_group": "Fm-3m", "a_b_c_Å": {"PBEsol": [4.054, 4.054, 4.054], "r²SCAN": [4.105, 4.105, 4.105], "RPBE": [4.211, 4.211, 4.211]}, "volume_per_atom_Å3": {"PBEsol": 16.65, "r²SCAN": 17.29, "RPBE": 18.67}, "bulk_modulus_GPa": {"PBEsol": 119, "r²SCAN": 103, "RPBE": 74}, "elastic_constants_in_PBEsol_GPa": {"C11": 144, "C12": 106, "C44": 53}}, "structure_in_PBEsol": {"point_group_within_0.04_Å": "m-3m", "in_words": "One In has 12 Ag at 2.89 Å, and lies on a site of Ag, which in the perfect crystal has 12 neighbours at a mean 2.87 Å.", "nearest_atoms_Å": ["In 0.00 0.00 0.00", "Ag 0.00 -2.04 2.04", "Ag -2.04 2.04 0.00", "Ag -2.04 0.00 2.04", "Ag 0.00 2.04 2.04", "Ag 2.04 -2.04 0.00", "Ag -2.04 0.00 -2.04", "Ag 0.00 2.04 -2.04", "Ag 2.04 2.04 0.00", "Ag 2.04 0.00 -2.04", "Ag -2.04 -2.04 0.00", "Ag 2.04 0.00 2.04", "Ag 0.00 -2.04 -2.04"]}, "Bader_charges_and_volumes_in_PBEsol": "In +0.52 e and 16.8 Å³", "elastic_dipole_eV": {"PBEsol": [3.3, 3.3, 3.3, 0.0, 0.0, 0.0], "r²SCAN": [2.6, 2.6, 2.6, 0.0, 0.0, 0.0], "RPBE": [2.0, 2.0, 2.0, 0.0, 0.0, 0.0]}, "relaxation_volume_Å3": {"PBEsol": 4.5, "r²SCAN": 4.1, "RPBE": 4.3}, "slopes_of_the_formation_energy": {"meV_per_%_of_biaxial_strain": {"(1 1 1)": {"PBEsol": -38, "r²SCAN": -29, "RPBE": -23}}, "meV_per_%_of_strain_under_uniaxial_stress": {"[1 0 0]": {"PBEsol": -5, "r²SCAN": -4, "RPBE": -3}}}, "agreement_of_the_methods": "Each of the defect's volumes and slopes has 3 methods. Of the 2 that aren't close to zero, they agree on every sign, and their range is a median 23% of the largest size.", "series_in_PBEsol": {"hydrostatic_pressure": {"volume_change_%": [-1.5, 0.0, 1.5], "pressure_GPa": [1.87, 0.0, -1.7], "defect": {"change_in_formation_energy_meV": [52, 0, -49], "mean_distance_from_In_to_its_12_nearest_Ag_Å": [2.877, 2.892, 2.906]}}, "biaxial_strain_on_(1 1 1)": {"strain_%": [-2.0, -1.0, 0.0, 1.0, 2.0], "stress_GPa": [-4.72, -2.18, 0.0, 1.84, 3.35], "volume_change_per_unit_strain": 1.12, "defect": {"change_in_formation_energy_meV": [72, 38, 0, -35, -70], "mean_distance_from_In_to_its_12_nearest_Ag_Å": [2.87, 2.881, 2.892, 2.903, 2.915]}}, "uniaxial_stress_along_[1 0 0]": {"strain_%": [-1.0, 0.0, 1.0], "stress_GPa": [-0.51, 0.0, 0.56], "volume_change_per_unit_strain": 0.15, "defect": {"change_in_formation_energy_meV": [5, 0, -6], "mean_distance_from_In_to_its_12_nearest_Ag_Å": [2.89, 2.892, 2.893]}}}, "run_times": ["PBEsol relaxation, in the DFT code (108 atoms): 48 s on 16 vCPUs (AMD EPYC).", "PBEsol relaxation and search for lower states of the perfect supercell, in the DFT code (108 atoms): 148 s on 16 vCPUs (AMD EPYC).", "PBEsol relaxation and search for lower states, in the DFT code (108 atoms): 433 s on 16 vCPUs (Intel Xeon).", "PBEsol relaxations and searches for lower states under strain of the perfect supercell, in the DFT code, 2 runs (108 atoms): 435 to 941 s each on 16 vCPUs (AMD EPYC).", "PBEsol relaxations and searches for lower states under strain, in the DFT code, 2 runs (108 atoms): 432 to 853 s each on 16 vCPUs (AMD EPYC, Intel Xeon).", "PBEsol relaxations and searches for lower states under strain of the perfect supercell, in the DFT code, in which at least one calculation stopped for want of memory (108 atoms): 2,046 s on 16 vCPUs (AMD EPYC).", "PBEsol relaxations and searches for lower states under strain of the perfect supercell, in the DFT code (108 atoms): 1,536 s on 32 vCPUs (Intel Xeon).", "PBEsol relaxations and searches for lower states under strain, in the DFT code, in which at least one calculation stopped for want of memory (108 atoms): 425 s on 16 vCPUs (AMD EPYC).", "PBEsol relaxations and searches for lower states under strain, in the DFT code (108 atoms): 1,115 s on 32 vCPUs (Intel Xeon).", "r²SCAN relaxation and search for lower states of the perfect supercell, in the DFT code (108 atoms): 431 s on 16 vCPUs (AMD EPYC).", "r²SCAN relaxation and search for lower states, in the DFT code (108 atoms): 327 s on 16 vCPUs (AMD EPYC).", "RPBE relaxation and search for lower states of the perfect supercell, in the DFT code (108 atoms): 187 s on 16 vCPUs (AMD EPYC).", "RPBE relaxation and search for lower states, in the DFT code (108 atoms): 200 s on 16 vCPUs (Intel Xeon)."]}